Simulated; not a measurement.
{"property": "adsorption energy", "adsorbate": "HfCp(NMe2)3", "adsorbate_name": "(cyclopentadienyl)tris(dimethylamido)hafnium", "adsorbate_formula": "C11H23HfN3", "surface": "bare Ta(110)", "series": ["Adsorption of compounds of Hf on bare Ta(110), changing the ligands", "Adsorption of HfCp(NMe2)3 on the close-packed faces of bare metals, changing the metal"], "definition": "The energy of the slab with one adsorbate, less those of the relaxed clean slab and the free adsorbate, so that a negative one means binding. It has no zero-point, thermal or spin–orbit term.", "method": "Plane-wave PAW DFT, with a dipole correction and Gaussian smearing of 0.2 eV, extrapolated to none. r²SCAN+rVV10 relaxed the slabs at a cutoff of 570 eV with a shifted 3×3 mesh. rev-vdW-DF2 and vdW-DF2 each relaxed the lowest structure and its references again, with no search of its own (so a looser form may be lower in it) and with the slab scaled to its own lattice, at 510 eV (570 for vdW-DF2). The free adsorbate is in a box, at Γ with 0.01 eV of smearing, relaxed from a conformer that the learned potential OrbMol chose. The DFT code's cutoffs are the middle of a smooth edge, and its single points have its search for lower electronic states. The slab's runs have no spin.", "slab": "The slab was cut from the bulk crystal, with 4 atomic layers. The lowest 2 are held at the bulk's places. Its cell has 64 Ta, and one adsorbate on one side, which is 0.81 per nm².", "search": "The learned potential PET-MAD with D3 and another learned potential proposed poses from 240 starts and 48 further moves. DFT took a few steps in 15 trials, and went on to relax 4. The search was for the whole molecule, and didn't look for its reactions, whose products may lie much lower. DFT also started from the structure that was found for ZrCp(NMe2)3 on the same slab, with its metal replaced. A further search with PET-MAD, from 80 more starts, let the molecule's ligands slip on its metal, and DFT's trials include its best whole poses. Starts were put in contact, so a barrier may lie between the gas and a structure here.", "known_errors": "Against 16 measured energies of NH₃ and small organic molecules on Cu, Ag, Au and Pt, r²SCAN+rVV10 failed our check. It missed them by 0.22 eV on average (31% of their mean), always binding too strongly, and changes between like cases by 0.22 eV (42%). The other methods' errors in the energies were 11% in rev-vdW-DF2, 34% in vdW-DF2 and 55% in RPBE (4 cases). None of those adsorbates had Hf. Against the RPA on its own structures, on Cu, Ru, Mo and TiN, r²SCAN+rVV10 bound molecules more strongly by 0.42 eV on average (44%, in 38 cases), and atoms and radicals by 0.45 eV (12%, in 17). rev-vdW-DF2 did so by 21% and 13%. In 70 random cases, two searches that were at least as thorough as this one differed by over 0.05 eV in five (by up to 1.2 eV, or about 50%), and in a sixth only one of them found a minimum with the molecule whole. So a lower structure is missed in a few per cent or more. In 25 cases, 1.3 to 2 times the area moved the energy by 0.02 eV on average (1%), and 0.19 at most. On ten metallic faces two more held layers moved CO's and O's energies by 0.06 eV on average (2%), and by 0.13 at most.", "notes": ["A ligand has slipped or loosened, so that 1 of the molecule's 5 Hf–C bonds are still near a normal length."], "doubts": ["Some of these results are doubtful; see the notes after them."], "adsorption_energy_eV": {"r²SCAN+rVV10": -4.63, "rev-vdW-DF2": -3.79, "vdW-DF2": -1.52}, "agreement": "The 3 functionals agree on the sign. They span 3.11 eV, or 67% of r²SCAN+rVV10's value.", "in_r²SCAN+rVV10": {"geometry": {"about": "A bond here is a distance within 0.4 Å of the sum of two covalent radii, or 0.3 Å with H.", "binding": "Its Hf is bonded to 1 Ta of the surface; 1 of its C is bonded to 1 Ta of the surface; 4 of its C are each bonded to 2 Ta of the surface; 2 of its N are each bonded to 1 Ta of the surface. Within the adsorbate 4 Hf–C bonds opened and 1 Hf–H bond formed.", "bonds_to_the_surface": {"adsorbate Hf (which had bonds to 5 C and 3 N) to surface Ta": {"ang": [2.98], "bond_index_ICOBI": [0.38]}, "adsorbate C (which had bonds to 2 C, 1 H and 1 Hf) to surface Ta": {"ang": [2.2, 2.25, 2.25, 2.33, 2.33, 2.41, 2.42, 2.5, 2.5], "bond_index_ICOBI": [0.44, 0.43, 0.42, 0.37, 0.36, 0.36, 0.35, 0.28, 0.28]}, "adsorbate N (which had bonds to 2 C and 1 Hf) to surface Ta": {"ang": [2.29, 2.3], "bond_index_ICOBI": [0.43, 0.43]}}, "height_of_its_lowest_C_over_the_outermost_Ta_ang": 1.89, "its_most_changed_bonds_free_and_adsorbed_ang": {"Hf–C": [[2.537, 4.814], [2.554, 4.812], [2.512, 3.49], [2.559, 3.485]], "C–C": [[1.414, 1.549], [1.418, 1.549], [1.41, 1.501], [1.412, 1.5]], "Hf–N": [[2.036, 2.153], [2.042, 2.154], [2.047, 2.076]]}, "largest_move_in_the_slab_but_for_H_ang": {"Ta": 0.35}, "shortest_distance_to_its_periodic_images_ang": 2.59}, "parts_of_the_energy_eV": {"straining_the_slab": 1.16, "straining_the_adsorbate": 7.44, "between_its_periodic_images_without_the_slab": -0.03, "joining_the_two_in_those_shapes": -13.2}, "rVV10's_term_within_the_whole_eV": -1.37, "bader_charges_e": {"net_on_the_adsorbate's_atoms": -2.15, "at_its_closest_bonds_before_and_after": {"adsorbate Hf (which had bonds to 5 C and 3 N)": [2.35, 2.07], "adsorbate N (which had bonds to 2 C and 1 Hf)": [-1.25, -1.28], "adsorbate C (which had bonds to 2 C, 1 H and 1 Hf)": [-0.15, -0.52], "surface Ta": [-0.13, 0.48]}}, "dipole_of_the_free_adsorbate_debye": 0.21, "work_function_clean_and_covered_eV": [4.98, 3.11], "d_band_centre_of_the_clean_site_from_the_fermi_level_eV": {"Ta": 1.24}, "other_relaxed_structures": [{"binding": "Its Hf is bonded to 1 Ta of the surface; 2 of its C are each bonded to 1 Ta of the surface; 2 of its N are each bonded to 1 Ta of the surface; 3 of its C are each bonded to 3 Ta of the surface. Within the adsorbate 4 Hf–C bonds opened and 1 Hf–H bond formed.", "closest_bonds": ["adsorbate Hf (which had bonds to 5 C and 3 N) to surface Ta, 3.01 Å", "adsorbate C (which had bonds to 2 C, 1 H and 1 Hf) to surface Ta, 2.28 Å"], "energy_from_the_same_zero_eV": -3.87}, {"binding": "3 of its N are each bonded to 1 Ta of the surface.", "closest_bonds": ["adsorbate N (which had bonds to 2 C and 1 Hf) to surface Ta, 2.24 Å", "adsorbate N (which had bonds to 2 C and 1 Hf) to surface Ta, 2.24 Å"], "energy_from_the_same_zero_eV": -3.2}, {"binding": "1 of its C is bonded to 1 Ta of the surface; 4 of its C are each bonded to 2 Ta of the surface.", "closest_bonds": ["adsorbate C (which had bonds to 2 C, 1 H and 1 Hf) to surface Ta, 2.21 Å", "adsorbate C (which had bonds to 2 C, 1 H and 1 Hf) to surface Ta, 2.32 Å"], "energy_from_the_same_zero_eV": -2.94}], "structure": {"about": "In Å, from the slab's nearest atom, with z along the outward normal.", "cell_ang": [[11.41, 0.0, 0.0], [-3.803, 10.757, 0.0], [0.0, 0.0, 31.0]], "adsorbate": ["Hf -1.38 0.98 2.45", "C 2.87 -1.11 1.60", "C 1.89 0.09 1.63", "C 0.54 -0.39 2.10", "C 0.55 -1.81 1.63", "C 2.01 -2.34 1.60", "H 3.64 -1.07 2.37", "H 2.28 0.97 2.14", "H 0.36 -0.26 3.18", "H -0.15 -2.48 2.13", "H 2.22 -3.08 2.37", "C -1.89 4.07 2.76", "N -0.96 3.07 2.20", "C 0.36 3.36 2.78", "H -1.78 4.13 3.85", "H -1.66 5.08 2.36", "H -2.92 3.84 2.50", "H 0.32 3.32 3.87", "H 0.72 4.35 2.47", "H 1.10 2.63 2.43", "C -2.27 1.58 5.10", "N -1.16 0.85 4.51", "C -0.31 0.33 5.55", "H -2.91 0.93 5.73", "H -1.94 2.42 5.73", "H -2.93 2.01 4.33", "H 0.09 1.12 6.19", "H -0.85 -0.37 6.20", "H 0.54 -0.22 5.12", "C -4.48 0.38 2.75", "N -3.22 -0.12 2.20", "C -3.01 -1.46 2.79", "H -4.52 0.26 3.84", "H -5.33 -0.19 2.33", "H -4.63 1.43 2.49", "H -3.01 -1.41 3.88", "H -3.81 -2.15 2.46", "H -2.06 -1.90 2.46"], "nearest_atoms_of_the_slab": ["Ta 0.00 0.00 0.00", "Ta 0.85 -2.81 -0.37", "Ta 2.93 0.14 -0.37", "Ta -1.06 2.72 -0.06", "Ta -2.92 0.09 -0.06", "Ta 3.64 -2.58 -0.16", "Ta -5.69 0.02 -0.38", "Ta -1.91 5.36 -0.39", "Ta 1.82 2.78 -0.36", "Ta -2.01 -2.64 -0.36", "Ta 0.97 5.45 -0.37", "Ta -4.81 -2.73 -0.37", "Ta -3.88 2.74 -0.39", "Ta -6.74 2.71 -0.37", "Ta -4.80 5.45 -0.37"]}}, "as_the_other_functionals_relaxed_it": {"rev-vdW-DF2": {"lattice_longer_by_percent": 0.2, "bond_from_its_Hf_to_Ta_ang": 2.98}, "vdW-DF2": {"lattice_longer_by_percent": 2.7, "bond_from_its_Hf_to_Ta_ang": 3.04}}, "orbital_levels_from_the_vacuum_eV": {"about": "An empty level within 1.2 eV of the vacuum is left out.", "r²SCAN+rVV10": {"free_adsorbate": {"highest_filled": -4.55}}}, "notes_on_the_results": {"doubts": ["It counts as whole, but has 4 Hf–C bonds stretched by over 18%, and so has gone part of the way to a reaction."]}, "runs_below": "They are those on the slab with its adsorbate, and any that ran out of memory. The references' had like inputs, and are left out with their warnings. The first steps were stopped after six on purpose, which the DFT code can call a failure.", "run_times": ["run in the DFT code that needed more memory, 15 runs: 83 to 841 s each on 8 vCPUs (AMD EPYC, Intel Xeon).", "relaxations with a learned potential, and not DFT (102 atoms): 54 s on one shared H100.", "search for poses with the learned potential PET-MAD-S 1.6.0 and D3, 2 runs (102 atoms): 826 to 1,171 s each on 16 vCPUs (AMD EPYC, Intel Xeon).", "r²SCAN+rVV10 first steps from several poses in the DFT code, 4 runs (102 atoms): 1,208 to 5,819 s each on 16 vCPUs (Intel Xeon).", "r²SCAN+rVV10 relaxation, 4 runs (102 atoms): 2,190 to 2,817 s each on 16 vCPUs (AMD EPYC, Intel Xeon).", "run in the DFT code that needed more memory: 607 s on 16 vCPUs (AMD EPYC).", "r²SCAN+rVV10 single point (102 atoms): 560 s on 32 vCPUs (AMD EPYC).", "r²SCAN+rVV10 single point, 3 runs (102 atoms): 514 to 878 s each on 16 vCPUs (AMD EPYC, Intel Xeon).", "rev-vdW-DF2 relaxation (102 atoms): 1,299 s on 16 vCPUs (AMD EPYC).", "rev-vdW-DF2 single point (102 atoms): 124 s on 16 vCPUs (AMD EPYC).", "vdW-DF2 relaxation (102 atoms): 871 s on 16 vCPUs (AMD EPYC).", "vdW-DF2 single point (102 atoms): 170 s on 16 vCPUs (AMD EPYC)."]}